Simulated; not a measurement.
{"material": "Co(0001) on TiO₂(110) (rutile structure)", "family": "metal films on oxides and halides", "design": {"metal": "Co(0001)", "substrate": "TiO2(110)"}, "interface": "Co(0001) on TiO₂(110) (rutile structure)", "metal_structure": "hcp", "model": "A clean film on a clean face, at 0 K. It is strained to a common cell with at least six of its atoms to a layer, and never to a smaller one or a multiple of that, even where the two lattices match, so it usually meets the face at many different sites. The work of adhesion is the work to part them, or twice the metal's surface energy if that is less. The contact angle follows from it by the Young–Dupré equation.", "method": "r²SCAN+rVV10 with PAW, in the DFT code. The film was then moved to slabs of six and of seven layers, relaxed beforehand in the face's smallest cell. The work to part is the mean on those two, and the DFT structure and the distances are on seven layers. The ceramic's surface energy is the mean for slabs of six and of seven layers, which give 0.87 and 0.96 J/m², by r²SCAN+rVV10, with its own PAW datasets and a smooth cutoff centred on 540 eV. Those two had every atom free, 0.05 eV of smearing and a dipole correction. Each material's crystal, the ceramic's surface energy, the metal's and an insulator's band edges were calculated once beforehand, and aren't among this design's timed runs. The crystals and edges are from the DFT code, and a surface energy whose method isn't given above is from the DFT code.", "check_against_measurements": {"summary": "The work of adhesion was compared with published wetting, mostly read at second hand (Harding 1970, Ogino 1973, Li 1992, Gladkikh 2015, and others). Nearly all is of liquid drops, whose works were divided by 0.78, the median ratio of the liquids' measured tensions to the calculated surface energies. On 46 pairs, changes were 0.73 J/m² off, against 0.84 for predicting none, but changes of substrate alone were no better than predicting none, and Fe, Co and Ni on silica came out about 1 J/m² too low. So the least change is supported only for a change of metal. A single contact angle, fitted to all pairs, does better, at 0.60. Pairs that reacted in the laboratory were left out, though some are allowed here, such as Ti on MgO. The angle was not scored, and the height and the barrier are unchecked. Three pairs that were found later, on Y₂O₃ and BaTiO₃, were missed by 0.4 to 0.6 J/m², and leave those figures nearly as they are. Only 16 of the listed crystals were compared, so the rest are unchecked, as are films of Sb, Bi and compounds.", "properties": {"work of adhesion": {"bar": "missed, with an error in a change of 0.73 J/m² where at most 0.45 was allowed, and 73% of signs right where 80% were needed", "least_change_taken_as_resolved": "0.8 J/m²"}}, "failed": {"a work of adhesion's change between two substrates": "an error in a change of 0.68 J/m², against a bar of 0.45 and 0.60 for predicting no change"}}, "warnings": ["The pair was screened for reactions by a potential with no spin, which can miss this metal's.", "There is no Hubbard U, and no spin unless the metal is a magnet, so electrons that pass to the oxide's cations are poorly described."], "caution": "Some of these results are doubtful; see the notes after them.", "work_of_adhesion_J_per_m2": 1.14, "work_to_part_J_per_m2": 1.14, "work_to_part_before_sides_relax_J_per_m2": null, "work_to_part_by_PET_MAD_J_per_m2": null, "given_back_as_sides_relax_J_per_m2": null, "contact_angle_degrees": 124, "metal_surface_energy_J_per_m2": 2.55, "ceramic_surface_energy_mean_of_both_faces_J_per_m2": 0.91, "first_layer_above_highest_ceramic_atom_angstrom": 1.5, "first_layer_to_nearest_ceramic_atom": {"Co–O": {"least_angstrom": 1.9, "mean_angstrom": 2.34, "film_atoms": 11, "film_atoms_near_the_least": 7, "near_means_within_angstrom": 0.35}, "Co–Ti": {"least_angstrom": 2.86, "mean_angstrom": 3.16, "film_atoms": 11, "film_atoms_near_the_least": 8, "near_means_within_angstrom": 0.35}}, "in_the_top_angstrom_of_a_cell_of_the_bare_face": "1 O", "area_angstrom2": 57.4, "film_principal_strains": [0.0225, -0.0298], "angle_as_laid_between_film_shortest_in_plane_bond_and_face_shortest_repeat_degrees": 13.7, "k_mesh": [4, 3, 1], "electron_barrier_with_HSE06_edges_eV": null, "ceramic_HSE06_gap_on_its_mesh_eV": 3.39, "barrier_range_over_the_middle_atoms_eV": null, "barrier_definition": "The bulk's HSE06 conduction edge, lined up on the electrostatic potential at the slab's middle atoms, less the slab's r²SCAN+rVV10 Fermi level. The range is the span of those atoms' line-ups. That span is between single sites of a thin, relaxed slab, and isn't the mean's error. In 173 test designs the innermost atoms alone moved the mean by at most about 0.25 eV.", "bulk_HSE06_and_r2SCAN_edges_seconds_on_16_CPUs": 7, "structure_relaxed_by_PET_MAD": {"cell_angstrom": [[-6.482, 0.0, 0.0], [0.0, -8.855, 0.0], [0.0, 0.0, 27.318]], "elements": ["O", "O", "O", "Ti", "Ti", "Ti", "Ti", "Ti", "Ti", "O", "O", "O", "O", "O", "O", "O", "O", "O", "O", "O", "O", "Ti", "Ti", "Ti", "Ti", "Ti", "Ti", "O", "O", "O", "O", "O", "O", "O", "O", "O", "O", "O", "O", "Ti", "Ti", "Ti", "Ti", "Ti", "Ti", "O", "O", "O", "O", "O", "O", "O", "O", "O", "Co", "Co", "Co", "Co", "Co", "Co", "Co", "Co", "Co", "Co", "Co", "Co", "Co", "Co", "Co", "Co", "Co", "Co", "Co", "Co", "Co", "Co", "Co", "Co", "Co", "Co", "Co", "Co", "Co", "Co", "Co", "Co", "Co", "Co", "Co", "Co", "Co", "Co", "Co", "Co", "Co", "Co", "Co", "Co"], "positions_angstrom": [[-3.239, -5.894, 5.5], [-3.239, -2.942, 5.5], [-3.239, -8.846, 5.5], [-6.48, -5.902, 6.844], [-6.48, -2.95, 6.844], [-6.48, -8.854, 6.844], [-3.239, -4.412, 6.58], [-3.239, -1.46, 6.58], [-3.239, -7.364, 6.58], [-5.279, -4.42, 6.556], [-5.279, -1.468, 6.556], [-5.279, -7.372, 6.556], [-1.199, -4.42, 6.554], [-1.199, -1.468, 6.554], [-1.199, -7.371, 6.554], [-3.239, -5.902, 8.021], [-3.239, -2.95, 8.021], [-3.239, -8.854, 8.021], [-6.482, -5.902, 8.69], [-6.482, -2.95, 8.69], [-6.482, -8.854, 8.69], [-3.241, -5.904, 9.963], [-3.241, -2.952, 9.963], [-3.241, 0.0, 9.963], [0.0, -4.428, 9.963], [0.0, -1.476, 9.963], [0.0, -7.38, 9.963], [-1.972, -4.428, 9.963], [-1.972, -1.476, 9.963], [-1.972, -7.38, 9.963], [-4.509, -4.428, 9.963], [-4.509, -1.476, 9.963], [-4.509, -7.38, 9.963], [-6.464, -5.883, 11.259], [-6.451, -2.968, 11.266], [-6.472, -8.866, 11.23], [-3.339, -5.842, 12.019], [-3.329, -3.001, 12.015], [-3.265, 0.001, 11.969], [-6.604, -5.916, 13.231], [-6.505, -2.922, 13.21], [-6.472, -8.836, 13.265], [-3.249, -4.402, 13.438], [-3.247, -1.509, 13.082], [-3.297, -7.326, 13.083], [-5.294, -4.469, 13.668], [-5.232, -1.472, 13.274], [-5.242, -7.361, 13.278], [-1.312, -4.389, 13.206], [-1.282, -1.478, 13.243], [-1.295, -7.419, 13.16], [-3.018, -6.033, 14.507], [-3.268, -2.781, 14.538], [-3.277, -8.854, 14.606], [-8.699, -7.936, 15.976], [-8.181, -5.518, 15.857], [-7.486, -2.987, 16.011], [-6.888, -9.433, 15.982], [-6.378, -7.055, 15.954], [-5.832, -4.639, 15.615], [-5.291, -11.106, 15.982], [-4.64, -8.67, 15.931], [-4.037, -6.218, 16.045], [-9.923, -3.823, 16.042], [-9.26, -10.291, 15.901], [-8.372, -9.251, 17.873], [-7.765, -6.817, 17.834], [-7.17, -4.447, 17.763], [-6.578, -10.86, 17.888], [-5.997, -8.432, 17.865], [-5.439, -6.007, 17.856], [-4.852, -3.62, 17.865], [-4.229, -10.04, 17.886], [-10.134, -7.622, 17.904], [-9.534, -5.198, 17.912], [-8.937, -2.777, 17.901], [-8.738, -7.877, 19.815], [-8.149, -5.462, 19.815], [-7.56, -3.047, 19.815], [-6.97, -9.487, 19.815], [-6.381, -7.072, 19.815], [-5.792, -4.657, 19.815], [-5.203, -11.097, 19.815], [-4.614, -8.682, 19.815], [-4.024, -6.267, 19.815], [-9.917, -3.852, 19.815], [-9.328, -10.292, 19.815], [-8.346, -9.219, 21.818], [-7.756, -6.804, 21.818], [-7.167, -4.389, 21.818], [-6.578, -10.829, 21.818], [-5.988, -8.414, 21.818], [-5.399, -5.999, 21.818], [-4.81, -3.584, 21.818], [-4.221, -10.024, 21.818], [-10.113, -7.609, 21.818], [-9.524, -5.194, 21.818], [-8.935, -2.779, 21.818]]}, "structure_relaxed_by_DFT": {"cell_angstrom": [[-6.482, 0.0, 0.0], [0.0, -8.855, 0.0], [0.0, 0.0, 40.78]], "elements": ["O", "O", "O", "Ti", "Ti", "Ti", "Ti", "Ti", "Ti", "O", "O", "O", "O", "O", "O", "O", "O", "O", "O", "O", "O", "Ti", "Ti", "Ti", "Ti", "Ti", "Ti", "O", "O", "O", "O", "O", "O", "O", "O", "O", "O", "O", "O", "Ti", "Ti", "Ti", "Ti", "Ti", "Ti", "O", "O", "O", "O", "O", "O", "O", "O", "O", "O", "O", "O", "Ti", "Ti", "Ti", "Ti", "Ti", "Ti", "O", "O", "O", "O", "O", "O", "O", "O", "O", "O", "O", "O", "Ti", "Ti", "Ti", "Ti", "Ti", "Ti", "O", "O", "O", "O", "O", "O", "O", "O", "O", "O", "O", "O", "Ti", "Ti", "Ti", "Ti", "Ti", "Ti", "O", "O", "O", "O", "O", "O", "O", "O", "O", "O", "O", "O", "Ti", "Ti", "Ti", "Ti", "Ti", "Ti", "O", "O", "O", "O", "O", "O", "O", "O", "O", "Co", "Co", "Co", "Co", "Co", "Co", "Co", "Co", "Co", "Co", "Co", "Co", "Co", "Co", "Co", "Co", "Co", "Co", "Co", "Co", "Co", "Co", "Co", "Co", "Co", "Co", "Co", "Co", "Co", "Co", "Co", "Co", "Co", "Co", "Co", "Co", "Co", "Co", "Co", "Co", "Co", "Co", "Co", "Co"], "positions_angstrom": [[-2.437, -5.773, 5.56], [-2.437, -2.821, 5.56], [-2.437, 0.13, 5.56], [0.804, -5.773, 7.066], [0.804, -2.821, 7.066], [0.804, 0.13, 7.066], [-2.436, -4.298, 6.62], [-2.436, -1.346, 6.62], [-2.436, 1.606, 6.62], [-4.457, -4.297, 6.727], [-4.457, -1.345, 6.727], [-4.457, 1.606, 6.727], [-0.417, -4.297, 6.727], [-0.417, -1.345, 6.727], [-0.417, 1.606, 6.727], [-2.437, -5.773, 8.11], [-2.437, -2.821, 8.11], [-2.437, 0.131, 8.11], [0.832, -5.766, 21.909], [0.833, -2.82, 21.912], [0.834, 0.129, 21.909], [-2.406, -5.78, 23.124], [-2.431, -2.82, 23.058], [-2.426, 0.139, 23.123], [0.82, -4.299, 23.112], [0.807, -1.338, 23.112], [0.821, 1.61, 23.118], [-1.144, -4.295, 23.17], [-1.149, -1.341, 23.167], [-1.143, 1.605, 23.142], [-3.698, -4.304, 23.231], [-3.703, -1.336, 23.226], [-3.698, 1.612, 23.215], [0.786, -5.801, 24.484], [0.787, -2.811, 24.465], [0.773, 0.158, 24.492], [-2.305, -5.825, 25.195], [-2.358, -2.817, 25.138], [-2.342, 0.181, 25.186], [0.894, -5.763, 26.323], [0.84, -2.834, 26.292], [0.832, 0.107, 26.331], [-2.367, -4.321, 26.291], [-2.406, -1.324, 26.295], [-2.403, 1.594, 26.596], [-4.367, -4.269, 26.375], [-4.374, -1.338, 26.466], [-4.347, 1.578, 26.511], [-0.389, -4.31, 26.558], [-0.402, -1.346, 26.539], [-0.37, 1.646, 26.818], [-2.651, -5.606, 27.731], [-2.412, -2.83, 27.742], [-2.318, -0.032, 27.738], [4.051, -5.776, 18.653], [4.052, -2.82, 18.647], [4.052, 0.136, 18.652], [0.808, -5.771, 19.885], [0.808, -2.82, 19.883], [0.808, 0.132, 19.887], [4.048, -4.308, 19.839], [4.048, -1.332, 19.839], [4.048, 1.607, 19.893], [2.072, -4.295, 19.916], [2.072, -1.345, 19.916], [2.072, 1.609, 19.921], [-0.46, -4.294, 19.936], [-0.46, -1.345, 19.937], [-0.458, 1.608, 19.94], [4.039, -5.768, 21.207], [4.033, -2.82, 21.197], [4.035, 0.13, 21.204], [7.286, -5.772, 15.395], [7.286, -2.82, 15.395], [7.286, 0.132, 15.395], [4.044, -5.773, 16.551], [4.045, -2.82, 16.547], [4.045, 0.133, 16.55], [7.285, -4.296, 16.68], [7.286, -1.344, 16.681], [7.285, 1.607, 16.683], [5.317, -4.297, 16.657], [5.317, -1.344, 16.657], [5.317, 1.608, 16.657], [2.771, -4.297, 16.663], [2.771, -1.344, 16.663], [2.771, 1.607, 16.662], [7.281, -5.772, 17.947], [7.281, -2.82, 17.946], [7.281, 0.132, 17.947], [10.526, -5.773, 12.116], [10.526, -2.821, 12.116], [10.526, 0.131, 12.116], [7.286, -5.773, 13.483], [7.286, -2.821, 13.482], [7.286, 0.131, 13.483], [10.527, -4.297, 13.296], [10.527, -1.344, 13.296], [10.526, 1.607, 13.298], [8.547, -4.297, 13.398], [8.547, -1.345, 13.398], [8.547, 1.607, 13.398], [6.023, -4.297, 13.4], [6.023, -1.345, 13.4], [6.023, 1.607, 13.4], [10.525, -5.772, 14.669], [10.525, -2.821, 14.668], [10.525, 0.131, 14.669], [13.767, -5.773, 8.86], [13.767, -2.821, 8.86], [13.767, 0.131, 8.86], [10.526, -5.773, 9.931], [10.526, -2.821, 9.931], [10.526, 0.131, 9.931], [13.767, -4.297, 10.25], [13.767, -1.345, 10.25], [13.767, 1.607, 10.251], [11.811, -4.297, 10.109], [11.811, -1.345, 10.109], [11.811, 1.607, 10.109], [9.241, -4.297, 10.109], [9.241, -1.345, 10.109], [9.241, 1.607, 10.109], [13.767, -5.773, 11.424], [13.767, -2.821, 11.423], [13.767, 0.131, 11.424], [-8.827, -7.924, 29.378], [-8.134, -5.539, 29.361], [-7.584, -3.087, 29.252], [-6.997, -9.529, 29.178], [-6.413, -7.105, 28.964], [-5.856, -4.667, 29.301], [-5.288, -11.119, 29.372], [-4.718, -8.701, 29.396], [-4.069, -6.302, 29.146], [-10.02, -3.868, 29.122], [-9.47, -10.303, 29.211], [-8.456, -9.325, 31.221], [-7.819, -6.877, 31.238], [-7.255, -4.435, 31.247], [-6.694, -10.899, 31.224], [-6.13, -8.488, 31.196], [-5.512, -6.103, 31.148], [-4.888, -3.667, 31.225], [-4.304, -10.087, 31.27], [-10.205, -7.641, 31.257], [-9.629, -5.264, 31.189], [-9.045, -2.866, 31.171], [-8.797, -7.875, 33.28], [-8.208, -5.46, 33.28], [-7.618, -3.045, 33.28], [-7.029, -9.485, 33.28], [-6.44, -7.07, 33.28], [-5.851, -4.655, 33.28], [-5.261, -11.095, 33.28], [-4.672, -8.68, 33.28], [-4.083, -6.265, 33.28], [-9.975, -3.85, 33.28], [-9.386, -10.29, 33.28], [-8.404, -9.217, 35.283], [-7.815, -6.802, 35.283], [-7.226, -4.387, 35.283], [-6.636, -10.827, 35.283], [-6.047, -8.412, 35.283], [-5.458, -5.997, 35.283], [-4.868, -3.582, 35.283], [-4.279, -10.022, 35.283], [-10.172, -7.607, 35.283], [-9.583, -5.192, 35.283], [-8.993, -2.777, 35.283]]}, "notes_on_the_results": {"warnings": ["The energies of rutile's (110) slabs swing between odd and even numbers of layers. The work to part is 1.07 J/m² on six layers and 1.21 on seven, and thicker slabs weren't tried under this film."], "why_null": "work_to_part_before_sides_relax_J_per_m2, work_to_part_by_PET_MAD_J_per_m2 and given_back_as_sides_relax_J_per_m2 weren't calculated for the slabs that give the work to part. Values of electron_barrier_with_HSE06_edges_eV and barrier_range_over_the_middle_atoms_eV that aren't known to be sound are left out."}, "run_times": ["search of a film's placings with PET-MAD (98 atoms): 107 s on 16 vCPUs (AMD EPYC).", "r²SCAN+rVV10 relaxation of a slab, 5 runs (44 to 98 atoms): 22 to 1,908 s each on 16 vCPUs (AMD EPYC, Intel Xeon).", "r²SCAN+rVV10 relaxation of a joined cell, with spin, in the DFT code, 2 runs (152 to 170 atoms): 1,077 to 3,884 s each on 32 vCPUs (Intel Xeon).", "r²SCAN+rVV10 relaxation of a bare slab, 4 runs (108 to 126 atoms): 51 to 660 s each on 16 vCPUs (AMD EPYC, Intel Xeon).", "r²SCAN+rVV10 relaxation of a bare film, with spin, in the DFT code, 4 runs (44 atoms): 173 to 652 s each on 16 vCPUs (Intel Xeon)."]}